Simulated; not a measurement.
{"formula": "MgSnF6", "space_group": "Fm-3m", "property": "band gap under pressure", "method": {"name": "r²SCAN, from cells of slightly less and more volume with the shape and atoms relaxed, at 0 K", "program": "dft", "known_error": "In our tests of r²SCAN on nine mostly stiff crystals without moments, the gap's dE/d ln V was on average 1.0 eV from the measured one and its dE/dP 7 meV per GPa, though a soft crystal's error per GPa can be many times that."}, "notes": ["The slopes leave out spin–orbit coupling, which can change them.", "The remaining notes are on the crystal's structure and ground state.", "The gap of a halide in r²SCAN is typically 25 to 35% too narrow, by our tests."], "caution": "The crystal's structure or ground state is in some doubt; see the notes after the results.", "values": {"gap_slope_with_pressure_meV_per_GPa": 75.7, "gap_slope_with_log_volume_eV": -6.21, "least_direct_gap_slope_with_log_volume_eV": -6.21, "hydrostatic_bulk_modulus_GPa": 82.1}, "structure": {"cell": {"a": 7.878}, "sites": [["Mg", "4a", 0, 0, 0], ["Sn", "4b", 0.5, 0.5, 0.5], ["F", "24e", 0.2507, 0, 0]], "relaxed_in": "r²SCAN", "starting_structure": "a calculated one from the Open Quantum Materials Database"}, "ground_state": {"method": "r²SCAN", "program": "dft", "energy_above_hull_meV_per_atom": 12, "band_gap_eV": 6.13, "band_gap_with_spin_orbit_eV": 6.12, "magnetic_order": "none"}, "notes_on_the_results": {"notes": ["With 2% less and more volume (steps of 0.02 in ln V), and the shape and atoms relaxed, the pressure changes by +1.73 and −1.55 GPa, which is a bulk modulus of 82.1 GPa.", "The r²SCAN gap changes by +127 meV when squeezed and by −121 meV when stretched, so dE/d ln V is −6.21 eV and dE/dP is 75.7 meV per GPa.", "The gap stays direct, so the least direct gap has nearly the same slope.", "The remaining notes are on the crystal's structure and ground state.", "The crystal lies 12 meV per atom above another structure of this formula, one from the Materials Project in space group R-3."]}, "run_times": {"this_property": ["r²SCAN relaxation in a fixed cell, 3 runs (8 atoms, 7×7×7 k-mesh): from 8 s (1 step) to 13 s (3 steps) on 4 vCPUs (AMD EPYC), summing to 34 s.", "r²SCAN single point with band energies, 3 runs (8 atoms, 4×4×4 k-mesh): from 5 s to 7 s (both of those: bands at 20 k-points) on 4 vCPUs (AMD EPYC), summing to 17 s.", "Together these used 3.4 vCPU-minutes."]}}